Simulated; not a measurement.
{"formula": "NaSnVO5", "space_group": "C2/c", "property": "Bader charges", "method": {"name": "r²SCAN, with Bader's analysis of the density", "program": "our DFT code", "known_error": "In our tests on over 100 crystals, our DFT code's and VASP's mean charges of an element differed by 0.01 e in the median, and by about 0.3 e at most, in perchlorates, where our DFT code's match a calculation with all the electrons."}, "notes": ["Sites are numbered by element in the order of the structure's list, and are given only where an element's atoms differ by 0.05 e or more.", "A Bader charge is not an oxidation state: in a salt it's usually smaller, and in an alloy it also counts how the atoms share the space.", "Our own script averages the atoms' charges, and gives any maximum of the density on a bond between two like atoms of a non-metal or metalloid to those atoms.", "The values leave out spin–orbit coupling.", "The remaining notes are on the crystal's structure and ground state.", "In a chromate or an alkali metal's vanadate, the gap in r²SCAN can be too wide, as four were by 15 to 23% in our tests."], "structure": {"cell": {"a": 6.953, "b": 9.09, "c": 7.266, "beta": 113.26}, "sites": [["Na", "4e", 0, 0.3285, 0.25], ["Sn", "4a", 0, 0, 0], ["V", "4e", 0, 0.677, 0.25], ["O", "4e", 0, 0.0811, 0.25], ["O", "8f", 0.103, 0.2108, 0.6227], ["O", "8f", 0.1857, 0.4361, 0.9133]], "relaxed_in": "r²SCAN", "starting_structure": "a calculated one from the Alexandria database"}, "values": {"mean_charges_e": {"Na": 0.9, "Sn": 2.63, "V": 2.29, "O": -1.17}, "charges_of_unlike_sites_e": {"O1": -1.28, "O2": -1.13, "O3": -1.14}, "mean_basin_volumes_Å3": {"Na": 8.9, "Sn": 9.8, "V": 7.5, "O": 15.8}}, "ground_state": {"method": "r²SCAN", "program": "our DFT code", "energy_above_hull_meV_per_atom": 21, "magnetic_order": "none"}, "run_times": {"this_property": ["Our DFT code, r²SCAN single point with Bader charges (16 atoms, 175 k-points): 10 s on 16 vCPUs (Intel Xeon)."]}}